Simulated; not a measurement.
{"formula": "SrMg3Ir", "space_group": "P4/nmm", "property": "relaxed structure and formation energy", "method": {"name": "r²SCAN", "program": "dft", "known_error": "On alloys and other crystals with few anions or none in our tests, it missed measured formation enthalpies by 0.05 eV per atom and volumes by 1.5% on average. Its competing phases and elements may have used any of our builds. Put on one zero, their energies agreed within 0.13 meV per atom in nine of ten, but about one magnetic run in fifty ended in another state."}, "notes": ["The values with spin–orbit coupling rest on a further run, with no atom moved. All the others leave it out.", "The hull is built from a list of measured and predicted phases of these elements, in the same method. Most of those were relaxed by a learned potential and then loosely by DFT, which in a few left the potential's cell as it was.", "In our tests the cohesive energies of 22 transition metals missed by 0.4 eV per atom on average, and a compound carries its elements' errors in proportion.", "The states at the Fermi level are averaged over about 0.1 eV.", "A label such as Mg1 counts that element's sites, in the structure's order.", "The formation energy is relative to fcc Sr (ferromagnetic in r²SCAN, unlike the real metal; the moments lower that metal by about 8 meV per Sr atom), hcp Mg and fcc Ir.", "Our list of phases has no other structure of this formula, so none was compared."], "caution": "Some of these results are doubtful; see the notes after them.", "values": {"formation_energy_eV_per_atom": -0.249, "energy_above_hull_meV_per_atom": 39, "cohesive_energy_eV_per_atom": 3.06, "band_gap_eV": 0.0, "states_at_fermi_level_per_eV_per_atom": 0.47, "unenhanced_sommerfeld_coefficient_mJ_per_K2_per_mol_of_atoms": 1.11, "density_g_per_cm3": 4.54, "volume_Å3_per_atom": 25.79, "magnetic_order": "none", "formation_energy_with_spin_orbit_eV_per_atom": -0.239, "band_gap_with_spin_orbit_eV": 0.0, "states_at_fermi_level_with_spin_orbit_per_eV_per_atom": 0.39, "dimensions_of_bonding": 3, "is_polar": false, "nearest_neighbours_Å": {"Mg–Ir": 2.53, "Sr–Mg": 3.57}, "neighbours": {"Sr": "12 Mg (4 at 3.57 and 8 at 3.58 Å) [cuboctahedron]", "Mg1": "2 Ir at 2.53 and 2.55 Å (180° apart), 4 Mg at 3.39 Å and 4 Sr at 3.57 Å", "Mg2": "2 Ir at 2.53 Å (180° apart), 6 Mg (2 at 3.39 and 4 at 3.56 Å) and 4 Sr at 3.58 Å", "Ir": "6 Mg (5 at 2.53 and 1 at 2.55 Å) [octahedron, angles 84 to 96°]"}, "lowest_mixture_of_other_formulas": [{"formula": "SrMg2Ir", "space_group": "Cmcm", "share_of_atoms": 0.533, "formation_energy_eV_per_atom": -0.323, "structure_is_from": "OQMD"}, {"formula": "Mg3Ir", "space_group": "P6_3cm", "share_of_atoms": 0.267, "formation_energy_eV_per_atom": -0.35, "structure_is_from": "the Materials Project"}, {"formula": "SrMg2", "space_group": "P6_3/mmc", "share_of_atoms": 0.2, "formation_energy_eV_per_atom": -0.111, "structure_is_from": "the Materials Project"}], "energy_above_that_mixture_meV_per_atom": 39}, "structure": {"origin_choice": 2, "cell": {"a": 7.123, "c": 5.082}, "sites": [["Sr", "2a", 0.75, 0.25, 0], ["Mg", "2c", 0.25, 0.25, 0.0538], ["Mg", "4e", 0, 0, 0.5], ["Ir", "2c", 0.25, 0.25, 0.5551]], "relaxed_in": "r²SCAN", "before_relaxation": {"source": "a calculated one from the Open Quantum Materials Database", "space_group": "P4/nmm", "origin_choice": 2, "cell": {"a": 6.96, "c": 5.276}, "sites": [["Sr", "2a", 0.75, 0.25, 0], ["Mg", "2c", 0.25, 0.25, 0.1367], ["Mg", "4e", 0, 0, 0.5], ["Ir", "2c", 0.25, 0.25, 0.6452]]}}, "notes_on_the_results": {"notes": ["DFT reaches this structure both by itself and after a learned potential has taken the relaxation's first steps. No distortion of lower symmetry was looked for, except any that an order of spins or orbitals brings, so the crystal may be unstable against one.", "The crystal's relaxation moved far from the starting structure.", "No moments survive from a start with parallel spins."]}, "run_times": {"relaxation_and_ground_state": ["The learned potential PET-MAD, first guess at the structure, which DFT may not use (10 atoms): 13 s on 4 vCPUs (AMD EPYC).", "r²SCAN single point, 4 runs (10 atoms): from 5 s (175 k-points, light settings) to 17 s (48 k-points, spin-polarised) on 4 vCPUs (AMD EPYC), summing to 46 s.", "r²SCAN relaxation, 2 runs (10 atoms): 13 s (54 k-points, 5 steps) and 29 s (144 k-points, 13 steps) on 4 vCPUs (AMD EPYC).", "r²SCAN relaxation, 4 runs (10 atoms): from 6 s (144 k-points, 2 steps) to 11 s (350 k-points, 5 steps) on 16 vCPUs (AMD EPYC), summing to 29 s.", "r²SCAN relaxation, unconverged (10 atoms, 144 k-points, 40 steps): 69 s on 4 vCPUs (AMD EPYC).", "r²SCAN single point with band energies (10 atoms, 160 k-points, bands at 108 k-points): 8 s on 16 vCPUs (AMD EPYC).", "r²SCAN single point with density of states (10 atoms, 64 k-points, 512-point k-mesh for the density of states): 10 s on 4 vCPUs (AMD EPYC).", "r²SCAN+SOC single point with density of states (10 atoms, 64 k-points, 512-point k-mesh for the density of states): 18 s on 16 vCPUs (AMD EPYC).", "Together these used 27 vCPU-minutes."]}}